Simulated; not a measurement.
{"formula": "La3CuGeSe7", "space_group": "P6_3", "property": "effective masses", "method": {"name": "r²SCAN+rVV10 without spin–orbit coupling or phonons, as the bare bands' conductivity masses, averaged over each edge's carriers at 300 K", "program": "The DFT code and BoltzTraP2 26.3.1", "known_error": "In our tests against HSE06 with spin–orbit coupling, r²SCAN's mean masses were 8% off for the electrons of 12 semiconductors and 13% off for the holes of nine, which were mostly too light."}, "notes": ["A carrier's mass is the harmonic mean over directions.", "The distance to the next band is the least at one k-point, among the states within 0.1 eV of the edge.", "Coordinates of k are in the reciprocal axes of the conventional cell.", "The remaining notes are on the crystal's structure and ground state.", "r²SCAN+rVV10 puts Cu's and Ag's filled d levels too high, so such a compound's gap is typically 0.6 to 1.1 eV too narrow, and can close."], "structure": {"cell": {"a": 10.718, "c": 6.154}, "sites": [["La", "6c", 0.1306, 0.3562, 0], ["Cu", "2a", 0, 0, 0.0274], ["Ge", "2b", "1/3", "2/3", 0.4147], ["Se", "2b", "1/3", "2/3", 0.7924], ["Se", "6c", 0.0926, 0.2524, 0.5165], ["Se", "6c", 0.1006, 0.5797, 0.2644]], "relaxed_in": "r²SCAN+rVV10", "starting_structure": "a measured one from the Crystallography Open Database"}, "values": {"electron_mass_mₑ": 0.67, "electron_masses_by_direction_mₑ": {"in the ab plane": 0.9, "along c": 0.45}, "electron_density_of_states_mass_mₑ": 1.1, "effective_density_of_conduction_states_at_300_K_per_cm3": 2.7e+19, "conduction_bottom_at": "near k = (0, 0, 0.35)", "distance_to_the_next_conduction_band_eV": 0.35, "hole_mass_mₑ": 1.4, "hole_masses_by_direction_mₑ": {"in the ab plane": 1.1, "along c": 4.4}, "hole_density_of_states_mass_mₑ": 2.1, "effective_density_of_valence_states_at_300_K_per_cm3": 7.6e+19, "valence_top_at": "near k = (0, 0, 0.14)", "distance_to_the_next_valence_band_eV": 0.0}, "ground_state": {"method": "r²SCAN+rVV10", "program": "dft", "energy_above_hull_meV_per_atom": 0, "magnetic_order": "none"}, "run_times": {"this_property": ["r²SCAN+rVV10 single point with band energies, 6 runs (24 atoms, 36 k-points): from 25 s (bands at 16 k-points) to 3.6 min (bands at 320 k-points) on 16 vCPUs (AMD EPYC), summing to 12 min.", "r²SCAN+rVV10 single point with band energies (24 atoms, 36 k-points, bands at 2 k-points): 42 s on 4 vCPUs (AMD EPYC).", "BoltzTraP2, band interpolation and Boltzmann transport (24 atoms, 8 bands, 437 irreducible k-points): 12 s on 4 vCPUs (Intel Xeon).", "Together these used 3.3 vCPU-hours."]}}